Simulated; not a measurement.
{"formula": "CaRh6SiAs3", "space_group": "P-6m2", "property": "plasma frequency and Fermi velocity", "method": {"name": "r²SCAN", "program": "The DFT code and BoltzTraP2 26.3.1", "known_error": "In our tests on 28 metals, its plasma frequencies missed the measured ones by 13% in the median and were mostly too high, most of all in the magnets Fe and FeSn, at 1.7 and 2.6 times the measured."}, "notes": ["BoltzTraP2 interpolated the bands from 666 irreducible k-points. The sums over the Fermi surface are at 300 K, without spin–orbit coupling. The plasma frequency is Drude's, unscreened. All electrons are taken to have one mean free path λ, which isn't calculated. Correlations that make electrons heavier are left out."], "values": {"plasma_frequency_eV": 3.2, "rms_fermi_velocity_1e5_m_per_s": 3.61, "resistivity_times_mean_free_path_1e-16_ohm_m2": 18.2, "lowest_plasma_frequency_eV": 2.91, "highest_plasma_frequency_eV": 3.34, "resistivity_times_mean_free_path_along_best_axis_1e-16_ohm_m2": 16.9, "resistivity_times_mean_free_path_along_worst_axis_1e-16_ohm_m2": 21.7}, "structure": {"cell": {"a": 7.172, "c": 3.746}, "sites": [["Ca", "1a", 0, 0, 0], ["Rh", "3j", 0.5329, 0.4671, 0], ["Rh", "3k", 0.2034, 0.7966, 0.5], ["Si", "1c", "1/3", "2/3", 0], ["As", "3k", 0.8114, 0.1886, 0.5]], "relaxed_in": "r²SCAN", "starting_structure": "a calculated one from the Open Quantum Materials Database"}, "ground_state": {"method": "r²SCAN", "program": "dft", "energy_above_hull_meV_per_atom": 0, "magnetic_order": "none"}, "notes_on_the_results": {"notes": ["The plasma frequency is 3.34 eV in the ab plane and 2.91 along c, with a root mean square of 3.20. On their own k-mesh, these sums have 0.46 states per eV and atom at the Fermi level.", "The resistivity times λ is 16.9 × 10⁻¹⁶ Ω m² in the ab plane and 21.7 along c, with a harmonic mean of 18.2."]}, "run_times": {"this_property": ["r²SCAN single point with band energies (11 atoms, 396 k-points, bands at 56 k-points): 29 s on 4 vCPUs (AMD EPYC).", "r²SCAN single point with band energies, 6 runs (11 atoms, 396 k-points): from 17 s (bands at 120 k-points) to 32 s (bands at 666 k-points) on 16 vCPUs (AMD EPYC), summing to 2.5 min.", "BoltzTraP2, band interpolation and Boltzmann transport, 4 runs (11 atoms, 5 bands): from 3 s (56 irreducible k-points) to 7 s (666 irreducible k-points) on 4 vCPUs (Intel Xeon), summing to 19 s.", "Together these used 44 vCPU-minutes."]}}